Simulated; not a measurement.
{"material": "amorphous Hf₆₅Zr₁₉Y₁₁Ti₅ oxide", "nominal_atomic_percent": {"Hf": 22.07, "O": 66.04, "Ti": 1.7, "Y": 3.74, "Zr": 6.45}, "how_its_cells_were_made": "The learned potential PET-MAD-S 1.6 cooled 6 melts of about 100 atoms (starting temperature 4200 to 4500 K) at 92 to 290 K/ps, with its pressure corrected to DFT's, to 45% of their starting temperature, and then to 300 K in a few ps. VASP, in r²SCAN+rVV10 without spin, then relaxed each glass's atoms and volume at 0 K. Springs kept the hot anions from pairing. So fast a quench leaves more disorder than a real glass has, and the composition may really crystallise or unmix.", "cell": "Number 1 of 6. One cell's values scatter about the glass's.", "atoms_in_the_cell": {"Hf": 22, "O": 66, "Ti": 2, "Y": 4, "Zr": 6}, "structure": {"method": "A learned potential's quench, last relaxed in r²SCAN+rVV10 by our DFT code.", "cubic_cell_side_angstrom": 10.917, "positions_angstrom": {"Hf": [[6.1, 6.72, 4.24], [5.5, 9.41, 8.37], [10.26, 5.65, 8.52], [10.51, 3.59, 5.61], [9.27, 0.69, 1.53], [0.87, 8.08, 5.77], [0.52, 1.43, 10.53], [3.06, 5.18, 5.19], [4.74, 4.02, 1.82], [7.09, 6.58, 8.35], [7.02, 4.5, 6.17], [8.19, 3.55, 3.31], [10.66, 0.01, 6.83], [4.98, 4.19, 9.37], [2.27, 6.94, 8.44], [8.71, 8.51, 2.36], [2.91, 7.95, 2.81], [0.32, 5.8, 3.11], [8.73, 6.17, 0.43], [2.33, 10.1, 8.9], [6.29, 0.7, 2.41], [4.58, 2.54, 4.74]], "O": [[10.75, 6.69, 4.84], [2.17, 8.88, 4.45], [9.68, 10.03, 8.27], [1.44, 9.82, 6.99], [8.26, 0.29, 6.33], [4.05, 2.45, 9.12], [1.97, 10.88, 10.83], [4.54, 7.92, 4.1], [10.16, 10.56, 10.75], [2.48, 6.67, 6.42], [3.19, 1.22, 4.29], [7.33, 1.45, 0.66], [5.82, 0.72, 4.55], [5.52, 7.54, 9.4], [0.33, 1.43, 1.68], [1.27, 4.22, 4.62], [0.92, 4.54, 1.65], [1.11, 7.46, 1.83], [1.24, 3.17, 9.93], [8.86, 7.09, 9.36], [7.4, 8.61, 8.07], [6.09, 2.65, 6.18], [3.61, 3.83, 3.54], [5.41, 5.92, 2.33], [1.56, 8.55, 9.8], [7.39, 5.13, 4.23], [6.88, 6.85, 6.23], [7.68, 10.19, 1.89], [4.21, 10.35, 9.86], [3.11, 5.03, 8.75], [7.3, 7.58, 1.05], [0.19, 1.78, 5.92], [8.54, 3.27, 5.48], [6.87, 10.26, 9.88], [8.05, 4.38, 1.47], [0.96, 5.99, 9.81], [6.87, 5.5, 10.26], [10.1, 3.97, 3.53], [5.58, 0.55, 7.95], [5.7, 3.28, 0.2], [5.84, 9.74, 6.26], [9.56, 2.07, 10.78], [10.2, 9.38, 5.6], [5.09, 5.16, 5.21], [3.33, 3.38, 6.17], [7.57, 8.18, 3.97], [4.8, 10.16, 2.63], [9.48, 4.69, 10.15], [9.48, 6.53, 2.31], [2.29, 9.79, 2.01], [5.85, 5.03, 7.81], [3.56, 8.66, 8.02], [8.52, 5.23, 7.47], [10.22, 9.85, 2.37], [0.38, 7.21, 7.64], [3.03, 3.15, 1.17], [4.1, 5.35, 0.16], [9.67, 8.18, 0.42], [1.06, 0.91, 8.51], [4.07, 8.29, 0.98], [4.8, 0.91, 0.94], [5.94, 2.79, 3.0], [6.83, 2.73, 9.05], [8.32, 1.55, 3.08], [2.4, 6.18, 3.53], [0.31, 4.25, 7.39]], "Ti": [[3.76, 10.24, 0.96], [6.56, 0.78, 6.35]], "Y": [[8.04, 8.91, 5.99], [4.12, 10.07, 4.74], [2.16, 2.92, 7.92], [1.71, 2.66, 2.92]], "Zr": [[2.03, 4.65, 0.04], [5.7, 1.22, 9.99], [0.63, 9.2, 0.82], [7.93, 3.28, 10.63], [8.68, 9.28, 9.72], [5.48, 6.94, 0.45]]}}, "density": {"method": "The volume that VASP's r²SCAN+rVV10 gave after the learned potential's quench.", "known_error": "It was 4% from the measured density (root mean square) in 45 oxide glasses and dense films.", "g_per_cm3": 7.63}, "thermal_conductivity": {"method": "Calculated by the harmonic theory of Allen and Feldman, in r²SCAN+rVV10 without spin, by our plane-wave PAW DFT code. That relaxed the cell's atoms again at its volume, to 0.003 eV/Å, and found its force constants by perturbation theory, at 500 eV and Γ. They were interpolated to 4×4×4 wavevectors, with the long-ranged forces of the Born charges. A mode's diffusivity sums its couplings to the others by the heat flux, and we gave that sum's delta function a Gaussian's standard deviation of 1.1 meV, which is four spacings of the lower half of the modes. The modes have Bose–Einstein statistics, and the structure is frozen at every temperature. Anharmonicity, the long free paths of sound waves, any electrons' heat and a film's interfaces are left out.", "known_error": "It usually reads low, and it failed its check on films. For about 55 bulk oxide glasses at room temperature, it gave a median 0.8 of the measured value, and 0.65 to 1.1 for eight in ten. About a quarter of those were measured as diffusivities, which we multiplied by our own heat capacities. For 19 oxide and nitride films the median was 0.8 too, but that range was 0.5 to 1.6, and it predicted the changes between one laboratory's films no better than assuming none. In–Zn and In–Ga–Zn oxides read 0.45 to 0.75, and no oxide of Hf or Zr could be checked. Other temperatures are nearly unchecked, and the cold values can be much lower still, as Si₃N₄'s was at 100 K.", "at_300_k_w_per_m_k": 0.812, "along_x_y_and_z_at_300_k_w_per_m_k": [0.826, 0.822, 0.786], "by_temperature_w_per_m_k": {"100 K": 0.383, "150 K": 0.542, "200 K": 0.663, "250 K": 0.75, "300 K": 0.812, "400 K": 0.888, "500 K": 0.931, "600 K": 0.956}}, "dielectric_response": {"method": "Perturbation theory in r²SCAN+rVV10 by our DFT code, on a shifted 2×2×2 mesh, with the ions' part from the harmonic modes at Γ. One soft mode can dominate that part in a cell.", "known_error": "These weren't themselves checked against measurements. In 356 oxide cells both constants were a median 2% above those of a method in VASP, whose static constant erred by about 25% against measured oxides. That one was 1.6 to 1.8 times too high for five of nine films with much La or Zr, and only 0.4 to 0.6 of the four highest measured constants, those of Nb₂O₅, SrTa₂O₆, LaLuO₃ and a bismuth borate.", "electronic_dielectric_constant": 4.27, "static_dielectric_constant": 17.0, "mean_born_charges_e": {"Hf": 4.93, "O": -2.47, "Ti": 4.51, "Y": 3.94, "Zr": 5.03}}, "notes_on_the_results": {"remarks": ["1 of the 6 melts showed Bragg peaks at first, and ended amorphous only when cooled again, faster."]}, "run_times": ["r²SCAN+rVV10 relaxation, perturbation theory with a field and Allen–Feldman sums in our DFT code (100 atoms): 860 s on 16 vCPUs (AMD EPYC)."]}